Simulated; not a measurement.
{"material": "amorphous As₂₄Sn₁₀Se₆₆", "family": "selector and phase-change alloys", "design": {"base": "Se", "second": "As", "second_percent": 24, "third": "Sn", "third_percent": 10, "fourth": null, "fourth_percent": 0}, "nominal_atomic_percent": {"As": 24.0, "Se": 66.0, "Sn": 10.0}, "method": "A learned potential (a NEP) cooled 6 melts of about 100 atoms (starting temperature 1200 K) at 0.7 K/ps, under 0.3 GPa, and another, PET-MAD, annealed them. r²SCAN+rVV10 then relaxed each glass's atoms and volume at 0 K. The melts were cooled under a load, which was chosen to bring six trial glasses near their measured densities. So fast a quench leaves more disorder than a real glass has, and the composition may really crystallise or unmix. VASP then calculated the cells in r²SCAN+rVV10 at one k-point, without spin. A cell counts as relaxed if no force is over 0.15 eV/Å. A learned potential proposes how the ions follow a strain or a field, and directions in which it slides are pinned. That can leave one cell's modulus a fifth too high. The moduli are Voigt's averages, an upper bound. Neighbours are counted within 0.4 Å of the sum of their covalent radii but not across four-membered rings, and their means are over the atoms. The mean bond length averages each kind of bond's median. The formation energy is from the elements' crystals and molecules, whose runs had their own cutoff and k-meshes, with no correction. The electrons' responses are plain r²SCAN's. The spectrum is of independent electrons on a finer mesh, with the empty bands raised by HSE06's shift. Tauc's line is fitted where α is 100,000 to 400,000 per cm. The index is at 1550 nm, from that spectrum alone. The index leaves out the defects' absorption, below the Tauc gap or under 0.25 eV in r²SCAN. A nearly gapless cell's index can be a fifth from the others'.", "check_against_measurements": {"summary": "Against measurements on chalcogenide films and glasses, this method's mean error, and its root-mean-square error in a change, were: density 3% low and 4% (32 cases, and 1 with no value); Young's modulus 14% low and 20% (32 cases); index 7% high and 11% (18 cases); dielectric constant κ 4% high and 24% (8 cases, and 2 with no value); Tauc gap 22% low and 29% (27 cases). Over amorphous materials of all sorts, they were 1% high and 2% for 50 bond lengths, and 1% high and 13% for 53 coordination numbers. Between like materials the Tauc gap did no better than predicting no change. There were too few cases to judge dielectric constant κ. No formation energy or thermal conductivity was compared.", "properties": {"density": {"bar": "met", "least_change_taken_as_resolved": "10%"}, "Young's modulus": {"bar": "missed, with an error in a change of 20%, against a bar of 13% and 44% for predicting no change", "least_change_taken_as_resolved": "22%"}, "refractive index": {"bar": "missed, with an error in a change of 11%, against a bar of 3.5% and 22% for predicting no change", "least_change_taken_as_resolved": "13%"}, "mean bond length": {"bar": "missed, with an error in a change of 2.7% among films, against a bar of 2% and 22% for predicting no change", "least_change_taken_as_resolved": "4%"}, "mean coordination number": {"bar": "missed, with an error in a change of 13% (15% among films), against a bar of 10% and 69% for predicting no change", "least_change_taken_as_resolved": "17%"}}, "failed": {"Tauc gap, between like materials": "an error in a change of 29%, against a bar of 9% and 24% for predicting no change"}}, "remarks": ["Tauc's line is fitted to the cells' mean r²SCAN spectrum of independent electrons, raised by that much, where α is 100,000 to 400,000 cm⁻¹."], "density_g_per_cm3": {"mean": 4.54, "standard_error": 0.012, "cells": 6}, "youngs_modulus_gpa": {"mean": 16.42, "standard_error": 0.574, "cells": 6}, "refractive_index": {"mean": 2.805, "standard_error": 0.029, "cells": 4}, "static_dielectric_constant": {"mean": 11.573, "standard_error": 0.801, "cells": 4}, "tauc_gap_ev": {"mean": 1.449, "standard_error": 0.032, "cells": 4}, "mean_coordination": {"mean": 2.483, "standard_error": 0.013, "cells": 6}, "mean_bond_length_angstrom": {"mean": 2.472, "standard_error": 0.003, "cells": 6}, "formation_energy_ev_per_atom": {"mean": -0.101, "standard_error": 0.003, "cells": 6}, "reuss_lower_bound_on_youngs_modulus_gpa": 14.799, "neighbours": {"As": {"As": {"number": 0.069, "median_distance_angstrom": 2.503}, "Se": {"number": 2.931, "median_distance_angstrom": 2.427}}, "Se": {"As": {"number": 1.066, "median_distance_angstrom": 2.427}, "Se": {"number": 0.359, "median_distance_angstrom": 2.357}, "Sn": {"number": 0.624, "median_distance_angstrom": 2.58}}, "Sn": {"Se": {"number": 4.117, "median_distance_angstrom": 2.58}}}, "spectrum": {"note": "Near and below the gap it includes the defect states that so fast a quench leaves.", "photon_energy_ev": [0.4, 0.9, 1.4, 1.9, 2.4, 2.9, 3.4, 3.9, 4.4], "epsilon_2": [0.0, 0.0, 0.18, 1.283, 4.18, 6.709, 8.192, 8.981, 9.305]}, "notes_on_the_results": {"remarks": ["HSE06's highest filled and lowest empty levels at Γ, which may be a defect's, lie 1.81, 1.23, 1.60, 1.29 eV apart in the cells. It puts the six levels on each side of the gap 0.52 eV further apart, on average, than r²SCAN does.", "The cells' own indices are 2.740, 2.812, 2.789, 2.878, and those cells' mean density is 4.543 g/cm³."]}, "run_times": ["melt and quench on a learned NEP in LAMMPS, and an anneal on PET-MAD-S 1.6, 6 runs (100 atoms): 1,323 to 1,416 s each on 4 vCPUs (AMD EPYC).", "r²SCAN+rVV10 relaxation in VASP, 6 runs (100 atoms): 397 to 1,847 s each on 16 vCPUs (AMD EPYC).", "r²SCAN response to a field in VASP, 4 runs (100 atoms): 1,654 to 3,135 s each on 16 vCPUs (AMD EPYC, Intel Xeon).", "r²SCAN+rVV10 force constants in VASP, 4 runs (100 atoms): 474 to 960 s each on 16 vCPUs (AMD EPYC).", "r²SCAN+rVV10 elastic constants in VASP, 6 runs (100 atoms): 665 to 1,890 s each on 16 vCPUs (AMD EPYC, Intel Xeon).", "HSE06 levels in VASP, 4 runs (100 atoms): 200 to 281 s each on 16 vCPUs (AMD EPYC, Intel Xeon).", "r²SCAN optical spectrum in VASP, 4 runs (100 atoms): 364 to 980 s each on 16 vCPUs (AMD EPYC, Intel Xeon)."]}